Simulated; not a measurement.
{"formula": "K4ZnO3", "space_group": "P-1", "property": "spin–orbit splittings at the band edges", "method": {"name": "r²SCAN with spin–orbit coupling", "program": "dft", "known_error": "In our tests on 11 semiconductors with no atom heavier than tellurium, r²SCAN's split-off energies were typically 5% under the measured ones (in Carrier and Wei, arXiv:cond-mat/0403409), while its gaps are usually too narrow, and its spin splittings have had only one test against measurement (Sakano et al., arXiv:1205.3005)."}, "notes": ["The bands, and so the gap, were made self-consistent with spin–orbit coupling, with no atom moved.", "The crystal has an inversion, which with time reversal keeps every level twofold, so no band's spins are split.", "Coordinates of k are in the reciprocal axes of the conventional cell.", "The remaining notes are on the crystal's structure and ground state.", "The gap of an oxide of Zn, Cd, In or tetravalent Sn in r²SCAN is often half the real one."], "values": {"r²SCAN_gap_without_the_coupling_eV": 2.26, "r²SCAN_gap_with_the_coupling_eV": 2.26, "valence_top_at": "near k = (0.08, 0.25, −0.25)", "conduction_bottom_at": "Γ", "valence_spin_splitting_meV": 0, "valence_spin_splitting_coefficient_α_eV_Å": 0, "conduction_spin_splitting_meV": 0, "conduction_spin_splitting_coefficient_α_eV_Å": 0}, "structure": {"cell": {"a": 6.916, "b": 8.788, "c": 10.927, "alpha": 77.59, "beta": 89.22, "gamma": 70.69}, "sites": [["K", "2i", 0.0086, 0.4672, 0.1985], ["K", "2i", 0.1218, 0.9103, 0.6669], ["K", "2i", 0.1273, 0.0838, 0.8836], ["K", "2i", 0.1892, 0.3553, 0.584], ["K", "2i", 0.2784, 0.6565, 0.9869], ["K", "2i", 0.3383, 0.1235, 0.3782], ["K", "2i", 0.395, 0.8652, 0.2057], ["K", "2i", 0.4782, 0.5575, 0.7046], ["Zn", "2i", 0.2137, 0.7196, 0.4399], ["Zn", "2i", 0.3337, 0.2304, 0.0608], ["O", "2i", 0.0586, 0.6794, 0.5806], ["O", "2i", 0.1058, 0.1585, 0.1088], ["O", "2i", 0.142, 0.6875, 0.2828], ["O", "2i", 0.3541, 0.3634, 0.9031], ["O", "2i", 0.4255, 0.8015, 0.4673], ["O", "2i", 0.4425, 0.8343, 0.8179]], "relaxed_in": "r²SCAN", "starting_structure": "a calculated one from the Materials Project"}, "ground_state": {"method": "r²SCAN", "program": "dft", "energy_above_hull_meV_per_atom": 0, "magnetic_order": "none"}, "notes_on_the_results": {"notes": ["Without the coupling, neither edge is a threefold level that lies clear of the other bands, so no split-off energy is given."]}, "run_times": {"this_property": ["r²SCAN+SOC single point with band energies (32 atoms, 24 k-points, with a search for the band edges over many further k-points): 50 s on 16 vCPUs (AMD EPYC)."]}}